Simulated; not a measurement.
{"series": "V_W in monolayer WSe₂", "what_changes": "the biaxial strain", "about": "These values are gathered from the members' own records, and the series may have further members that aren't given here. A pair of members is compared in the methods that have both. The methods disagree on it if two put it in opposite orders, each by more than any stated margin, and it's otherwise too close to tell if one is within that margin. Signs are counted likewise. A percentage is null where the mean size is within the margin. Agreement between methods doesn't show that they're right.", "quantities": [{"quantity": "the neutral defect's formation energy, with every element from its own phase, in eV", "methods_and_checks": ["Plane-wave DFT, of single defects or pairs in free-standing monolayers, in cells of 72 to 252 sites at Γ, with no spin–orbit coupling. Each charge's lowest shape and spin was searched for, and charged cells are corrected to a lone defect. HSE06, r²SCAN+rVV10 and rev-vdW-DF2 are relaxed on their own lattices. The screened hybrid, whose exact exchange follows the sheet's screening, is a single point on HSE06's structure. X_Y is X on a site of Y, v a vacancy, ad an adatom and i an interstitial. The levels missed their lab check, by about 15% of the gap against 12 that were measured on substrates, and ordered those no better than chance. HSE06's type of doping was right in 24 of 26 cases. No formation energy was checked against a measurement."], "members": [{"member": "-2%", "note": "Its reservoir is a metal that HSE06 suits poorly.", "HSE06": -0.2, "r²SCAN+rVV10": -0.31, "rev-vdW-DF2": -0.24}, {"member": "0%", "note": "Its reservoir is a metal that HSE06 suits poorly.", "HSE06": -0.21, "r²SCAN+rVV10": -0.3, "rev-vdW-DF2": -0.22}, {"member": "+2%", "note": "Its reservoir is a metal that HSE06 suits poorly.", "HSE06": -0.29, "r²SCAN+rVV10": -0.35, "rev-vdW-DF2": -0.2}, {"member": "+4%", "note": "Its reservoir is a metal that HSE06 suits poorly.", "HSE06": -0.45, "r²SCAN+rVV10": -0.51, "rev-vdW-DF2": -0.31}], "agreement": {"margin": 0.1, "all methods": {"on_each_member's_sign": {"agree": 4, "disagree": 0}, "on_each_pair's_order": {"agree": 1, "disagree": 0, "too_close_to_tell": 5}}, "r²SCAN+rVV10 against HSE06": {"on_each_member's_sign": {"agree": 4, "disagree": 0}, "on_each_pair's_order": {"agree": 3, "disagree": 0, "too_close_to_tell": 3}, "mean_difference": -0.08, "mean_absolute_difference_as_percent_of_the_mean_size": 27.8, "mean_absolute_difference_in_changes_between_members_as_percent_of_their_mean_size": 21.7}, "rev-vdW-DF2 against HSE06": {"on_each_member's_sign": {"agree": 4, "disagree": 0}, "on_each_pair's_order": {"agree": 1, "disagree": 0, "too_close_to_tell": 5}, "mean_difference": 0.045, "mean_absolute_difference_as_percent_of_the_mean_size": 24.3, "mean_absolute_difference_in_changes_between_members_as_percent_of_their_mean_size": 77.1}}}, {"quantity": "the (+1/0) level, in eV above the middle of each method's own gap", "methods_and_checks": ["Plane-wave DFT, of single defects or pairs in free-standing monolayers, in cells of 72 to 252 sites at Γ, with no spin–orbit coupling. Each charge's lowest shape and spin was searched for, and charged cells are corrected to a lone defect. HSE06, r²SCAN+rVV10 and rev-vdW-DF2 are relaxed on their own lattices. The screened hybrid, whose exact exchange follows the sheet's screening, is a single point on HSE06's structure. X_Y is X on a site of Y, v a vacancy, ad an adatom and i an interstitial. The levels missed their lab check, by about 15% of the gap against 12 that were measured on substrates, and ordered those no better than chance. HSE06's type of doping was right in 24 of 26 cases. No formation energy was checked against a measurement."], "members": [{"member": "-2%", "note": "HSE06's gap is 2.15 eV. The defect overlaps its images, so this value depends on the cell's size. In r²SCAN+rVV10 it moves by -0.24 eV from Γ to the zone's boundary.", "HSE06": -1.32, "screened hybrid": -1.28, "r²SCAN+rVV10": -1.15}, {"member": "0%", "note": "HSE06's gap is 2.08 eV.", "HSE06": -1.19, "screened hybrid": -1.17, "r²SCAN+rVV10": -1.1}, {"member": "+2%", "note": "HSE06's gap is 1.79 eV. The defect overlaps its images, so this value depends on the cell's size. In r²SCAN+rVV10 it moves by -0.14 eV from Γ to the zone's boundary.", "HSE06": -0.99, "screened hybrid": -0.97, "r²SCAN+rVV10": -0.93}, {"member": "+4%", "note": "HSE06's gap is 1.49 eV.", "HSE06": -0.86, "screened hybrid": -0.87, "r²SCAN+rVV10": -0.87}], "agreement": {"margin": 0.1, "all methods": {"on_each_member's_sign": {"agree": 4, "disagree": 0}, "on_each_pair's_order": {"agree": 4, "disagree": 0, "too_close_to_tell": 2}}, "screened hybrid against HSE06": {"on_each_member's_sign": {"agree": 4, "disagree": 0}, "on_each_pair's_order": {"agree": 5, "disagree": 0, "too_close_to_tell": 1}, "mean_difference": 0.0175, "mean_absolute_difference_as_percent_of_the_mean_size": 2.1, "mean_absolute_difference_in_changes_between_members_as_percent_of_their_mean_size": 9.5}, "r²SCAN+rVV10 against HSE06": {"on_each_member's_sign": {"agree": 4, "disagree": 0}, "on_each_pair's_order": {"agree": 4, "disagree": 0, "too_close_to_tell": 2}, "mean_difference": 0.0775, "mean_absolute_difference_as_percent_of_the_mean_size": 7.6, "mean_absolute_difference_in_changes_between_members_as_percent_of_their_mean_size": 36.1}}}, {"quantity": "the (0/-1) level, in eV above the middle of each method's own gap", "methods_and_checks": ["Plane-wave DFT, of single defects or pairs in free-standing monolayers, in cells of 72 to 252 sites at Γ, with no spin–orbit coupling. Each charge's lowest shape and spin was searched for, and charged cells are corrected to a lone defect. HSE06, r²SCAN+rVV10 and rev-vdW-DF2 are relaxed on their own lattices. The screened hybrid, whose exact exchange follows the sheet's screening, is a single point on HSE06's structure. X_Y is X on a site of Y, v a vacancy, ad an adatom and i an interstitial. The levels missed their lab check, by about 15% of the gap against 12 that were measured on substrates, and ordered those no better than chance. HSE06's type of doping was right in 24 of 26 cases. No formation energy was checked against a measurement."], "members": [{"member": "-2%", "note": "HSE06's gap is 2.15 eV. In r²SCAN+rVV10 with spin–orbit coupling a carrier spreads over the cell, unlike in HSE06.", "HSE06": -0.45, "screened hybrid": -0.43, "r²SCAN+rVV10": -0.38, "rev-vdW-DF2": -0.3}, {"member": "0%", "note": "HSE06's gap is 2.08 eV. In r²SCAN+rVV10 with spin–orbit coupling a carrier spreads over the cell, unlike in HSE06.", "HSE06": -0.39, "screened hybrid": -0.39, "r²SCAN+rVV10": -0.35, "rev-vdW-DF2": -0.34}, {"member": "+2%", "note": "HSE06's gap is 1.79 eV. In r²SCAN+rVV10 with spin–orbit coupling a carrier spreads over the cell, unlike in HSE06.", "HSE06": -0.16, "screened hybrid": -0.19, "r²SCAN+rVV10": -0.17, "rev-vdW-DF2": -0.23}, {"member": "+4%", "note": "HSE06's gap is 1.49 eV.", "HSE06": 0.0, "screened hybrid": 0.01, "r²SCAN+rVV10": 0.01, "rev-vdW-DF2": -0.06}], "agreement": {"margin": 0.1, "all methods": {"on_each_member's_sign": {"agree": 3, "disagree": 0, "too_close_to_tell": 1}, "on_each_pair's_order": {"agree": 4, "disagree": 0, "too_close_to_tell": 2}}, "screened hybrid against HSE06": {"on_each_member's_sign": {"agree": 3, "disagree": 0, "too_close_to_tell": 1}, "on_each_pair's_order": {"agree": 5, "disagree": 0, "too_close_to_tell": 1}, "mean_difference": 0.0, "mean_absolute_difference_as_percent_of_the_mean_size": 6.0, "mean_absolute_difference_in_changes_between_members_as_percent_of_their_mean_size": 10.1}, "r²SCAN+rVV10 against HSE06": {"on_each_member's_sign": {"agree": 3, "disagree": 0, "too_close_to_tell": 1}, "on_each_pair's_order": {"agree": 5, "disagree": 0, "too_close_to_tell": 1}, "mean_difference": 0.0275, "mean_absolute_difference_as_percent_of_the_mean_size": 13.0, "mean_absolute_difference_in_changes_between_members_as_percent_of_their_mean_size": 17.1}, "rev-vdW-DF2 against HSE06": {"on_each_member's_sign": {"agree": 3, "disagree": 0, "too_close_to_tell": 1}, "on_each_pair's_order": {"agree": 4, "disagree": 0, "too_close_to_tell": 2}, "mean_difference": 0.0175, "mean_absolute_difference_as_percent_of_the_mean_size": 33.0, "mean_absolute_difference_in_changes_between_members_as_percent_of_their_mean_size": 48.7}}}]}